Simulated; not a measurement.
{"material": "amorphous SiO₂/largely crystalline HfO₂ with an oxide layer of 75% Dy and 25% Tl", "family": "dipole layers between amorphous silica and largely crystalline hafnia", "design": {"dopant": "Tl", "codopant": "Dy", "share": 75}, "added_cations_1e14_per_cm2": {"Dy": 5.44, "Tl": 1.81}, "method": "Learned potentials made this structure. NEP89 quenched the two films, and PET-MAD relaxed them, and then, with every mass set to 25 u, melted the middle of the stack at 5000 K, held it at 3200 K for 4.5 ps, cooled it to 1400 K in 9 ps and then to 100 K, and relaxed it. r²SCAN in our DFT code at 500 eV (PAW, Γ point, dipole correction) then relaxed it for up to 12 steps, towards 0.12 eV/Å. Atoms tagged 0 stayed where the potentials put them, and those tagged 2 moved as one body. The undoped stacks' and crystalline oxides' values were calculated beforehand in our DFT code, with the same PAW files. A threshold shift is the vacuum step of a blank, which is the same stack with a layer of HfO₂, less this stack's. The learned potential is poor for open 4f shells, so it melted Y in place of Dy, and only the DFT relaxation tells the two apart. There Dy is trivalent, with its 4f electrons held in the core, so their levels are left out of the gap.", "check_against_measurements": "This method missed its check: for six elements, differences between mean shifts were 0.32 V off, where 0.25 was allowed and predicting no change gives 0.44. That supports a large change's direction, and not its size. The other quantities are unchecked. Measured with Dy alone, in other stacks: about −0.25 V from a 1 nm cap, of which an unknown share reached the interface (Van Elshocht et al., Journal of Vacuum Science and Technology B 27, 209, 2009). No measured shift was compared for Tl.", "limits": "There is no silicon channel, gate metal or fixed charge, and the layer was put at the interface by hand. The potentials have no explicit long-range electrostatics. PET-MAD's energies favour large dipoles more than r²SCAN's do, so it probably exaggerates differences between layers. The slab's free faces can set its gap. The melt's height is fixed by an assumed volume for each oxide, which the added thickness mostly repeats.", "note": "This is one small glass. Its step scatters from glass to glass by 0.6 to 1.2 V, depending on the layer, so only the mean of many is a prediction. A state's shares are as our DFT code divides it among the atoms, and another division would give other shares.", "caution": "Some of these results are doubtful; see the notes after them.", "zero_of_the_shifts": "The blank only adds HfO₂ to HfO₂, which should shift nothing, yet its vacuum step lies 0.26 ± 0.05 V from that of the stack with no layer, for an unknown cause. So the zero of these shifts is unsure by about that much, and those from the blank were mostly more negative than the measured ones.", "threshold_shift_of_all_cells_V": {"mean": -0.504, "standard_error": 0.078, "cells": 124, "mean_from_the_stack_with_no_layer": -0.222}, "r2SCAN": {"vacuum_step_hafnia_less_silica_eV": -1.213, "slab_gap_eV": 3.451, "highest_filled_state_shares": {"O": 0.78, "Si": 0.01, "Hf": 0.0, "Tl": 0.18, "Dy": 0.03}, "lowest_empty_state_shares": {"O": 0.46, "Si": 0.0, "Hf": 0.53, "Tl": 0.0, "Dy": 0.0}, "threshold_shift_V": -0.21, "largest_force_left_eV_per_angstrom": 0.205, "dopants": {"Dy": {"effective_coordination_number": 5.2, "oxygen_bond_angstrom": 2.25, "share_of_its_oxygens_on_Si": 0.4, "share_of_its_oxygens_on_Hf": 0.6}, "Tl": {"effective_coordination_number": 3.91, "oxygen_bond_angstrom": 2.856, "share_of_its_oxygens_on_Si": 0.56, "share_of_its_oxygens_on_Hf": 0.44}}, "Si_O_Si_bridges": 43, "oxygens_on_one_Si": 10, "O_O_bonds": 0}, "structure_from_the_learned_potentials": {"cell_angstrom": [10.5, 10.5, 29.0], "elements": "O O Si O O O O O O Si Si O Si Si Si O O O Si O O O Si O O O Si Si O O Si O O O Si O Si O O Si O O O O O Si O Si O Si Si O O Si Si Si O O O O O Si O O O O Si Si O O O O Hf Hf O Hf O O Hf O Hf O O Hf Hf O Hf O Hf O O O O O O Hf O O O O O Hf O Hf O O Hf Hf O O Hf O O O O O O O O O Hf O O O O Hf O O Hf Hf Hf O O Hf O Hf Hf O O O O O Hf O Tl Dy O O Dy Dy Dy O O O O Dy O O O O Tl Dy", "tags": "100001000111110101000100000111101001000111011101100111001001000100101010111212121111222121222211111122111121212122212122121122121111222222221122111111111111111111", "positions_angstrom": [[5.314, 4.632, 10.053], [2.27, 1.735, 8.325], [4.449, 5.534, 6.127], [8.019, 7.15, 5.135], [8.524, 3.012, 6.359], [9.332, 4.734, 10.91], [5.318, 6.712, 5.386], [0.569, 9.319, 8.575], [6.514, 10.289, 7.625], [2.878, 1.718, 9.837], [3.472, 7.664, 11.522], [5.621, 8.977, 9.538], [0.669, 1.735, 11.725], [2.713, 1.788, 15.541], [6.81, 8.898, 8.442], [8.19, 3.492, 13.338], [5.598, 1.404, 5.762], [8.312, 9.049, 9.076], [6.651, 0.181, 6.027], [6.735, 7.722, 7.333], [9.37, 0.597, 7.778], [2.742, 0.264, 14.912], [8.494, 4.187, 7.472], [1.124, 5.967, 8.25], [9.398, 8.479, 6.826], [2.342, 7.92, 7.104], [1.857, 1.486, 6.737], [9.184, 3.348, 10.109], [4.343, 0.969, 10.084], [2.944, 7.506, 13.027], [7.076, 3.212, 12.191], [7.057, 4.287, 8.172], [4.896, 6.877, 11.33], [2.818, 5.676, 6.033], [5.484, 4.293, 8.517], [1.308, 3.132, 12.4], [4.62, 2.615, 6.26], [8.17, 0.663, 5.59], [8.886, 5.684, 7.056], [8.909, 6.298, 11.048], [3.5, 1.844, 16.984], [7.374, 6.431, 10.373], [1.88, 10.378, 6.505], [3.839, 9.269, 11.324], [10.231, 2.199, 10.497], [1.134, 6.398, 9.847], [4.791, 5.529, 7.723], [2.35, 4.114, 11.568], [10.159, 7.015, 10.235], [1.972, 9.331, 7.739], [1.638, 6.504, 6.784], [7.709, 2.873, 10.682], [3.082, 3.193, 10.439], [6.003, 5.758, 10.99], [9.27, 1.555, 6.455], [6.573, 7.714, 5.713], [2.384, 7.371, 10.315], [0.367, 1.914, 6.178], [4.869, 4.063, 5.528], [8.741, 6.739, 12.57], [4.868, 2.918, 7.861], [9.285, 6.987, 6.173], [3.149, 9.836, 8.731], [6.469, 4.82, 12.25], [9.59, 3.572, 8.5], [6.321, 9.27, 5.24], [4.295, 9.853, 9.864], [9.541, 9.507, 8.082], [1.916, 0.972, 10.975], [3.066, 2.214, 5.94], [1.402, 5.08, 10.708], [0.346, 6.641, 5.782], [4.957, 4.79, 19.602], [7.759, 2.732, 20.012], [9.803, 8.421, 19.833], [3.198, 0.641, 22.328], [6.876, 0.831, 20.226], [8.448, 9.733, 21.849], [4.812, 9.499, 19.668], [6.696, 7.328, 23.862], [10.026, 1.195, 17.105], [10.206, 0.385, 20.277], [4.889, 5.789, 17.986], [3.463, 5.972, 14.235], [10.197, 5.889, 22.339], [3.194, 4.515, 23.813], [8.451, 3.224, 23.436], [1.808, 5.116, 15.029], [4.949, 8.476, 23.433], [3.116, 8.547, 19.865], [1.449, 7.005, 22.047], [4.946, 1.76, 22.042], [4.948, 7.007, 22.044], [3.196, 9.765, 23.796], [0.125, 7.532, 15.463], [8.426, 10.016, 19.695], [1.285, 0.33, 18.162], [3.494, 0.579, 20.036], [8.772, 2.093, 18.592], [8.99, 6.808, 17.697], [10.196, 7.327, 23.862], [3.198, 5.888, 22.339], [1.3, 8.317, 17.878], [1.448, 4.633, 19.676], [3.316, 3.499, 19.56], [10.114, 5.655, 20.204], [6.697, 5.891, 22.336], [2.595, 1.852, 18.708], [10.202, 2.075, 23.856], [3.269, 7.47, 15.802], [8.448, 8.479, 23.434], [4.806, 8.976, 17.792], [8.453, 4.483, 21.856], [1.452, 1.759, 22.037], [1.443, 9.731, 21.849], [6.184, 3.26, 19.106], [6.7, 9.771, 23.805], [8.884, 1.965, 15.752], [4.953, 9.732, 21.85], [10.202, 4.517, 23.814], [1.145, 9.368, 19.584], [3.198, 2.071, 23.862], [7.038, 8.518, 19.685], [9.38, 4.87, 15.376], [4.943, 4.481, 21.857], [4.947, 3.224, 23.438], [5.436, 6.24, 14.599], [6.698, 4.518, 23.807], [0.416, 5.752, 16.218], [8.487, 6.859, 19.603], [9.119, 8.456, 16.493], [0.888, 2.924, 18.851], [8.446, 7.008, 22.045], [10.2, 0.64, 22.329], [6.698, 2.078, 23.858], [1.448, 8.475, 23.434], [6.698, 0.642, 22.331], [3.2, 7.325, 23.865], [10.197, 9.769, 23.804], [8.449, 1.759, 22.043], [3.15, 5.862, 20.201], [1.499, 5.555, 17.927], [1.45, 3.224, 23.435], [1.448, 4.48, 21.854], [6.465, 2.727, 16.303], [1.711, 9.103, 15.819], [6.83, 5.724, 20.217], [10.258, 10.068, 15.862], [7.682, 5.791, 14.152], [4.364, 0.833, 13.259], [10.121, 2.974, 14.308], [10.403, 1.123, 12.957], [8.648, 10.063, 17.724], [1.124, 2.173, 15.888], [7.632, 7.92, 15.37], [3.191, 7.102, 18.113], [6.024, 2.084, 12.586], [5.503, 9.96, 14.362], [3.603, 2.56, 14.449], [3.344, 4.85, 12.552], [8.017, 10.315, 13.475], [5.435, 8.3, 15.673]]}, "structure_after_r2SCAN": {"cell_angstrom": [10.5, 10.5, 29.0], "elements": "O O Si O O O O O O Si Si O Si Si Si O O O Si O O O Si O O O Si Si O O Si O O O Si O Si O O Si O O O O O Si O Si O Si Si O O Si Si Si O O O O O Si O O O O Si Si O O O O Hf Hf O Hf O O Hf O Hf O O Hf Hf O Hf O Hf O O O O O O Hf O O O O O Hf O Hf O O Hf Hf O O Hf O O O O O O O O O Hf O O O O Hf O O Hf Hf Hf O O Hf O Hf Hf O O O O O Hf O Tl Dy O O Dy Dy Dy O O O O Dy O O O O Tl Dy", "tags": "100001000111110101000100000111101001000111011101100111001001000100101010111212121111222121222211111122111121212122212122121122121111222222221122111111111111111111", "positions_angstrom": [[5.319, 4.583, 10.057], [2.27, 1.735, 8.325], [4.449, 5.534, 6.127], [8.019, 7.15, 5.135], [8.524, 3.012, 6.359], [9.38, 4.628, 10.939], [5.318, 6.712, 5.386], [0.569, 9.319, 8.575], [6.514, 10.289, 7.625], [2.908, 1.618, 9.816], [3.542, 7.527, 11.538], [5.623, 8.911, 9.528], [0.701, 1.592, 11.652], [2.911, 1.295, 15.3], [6.81, 8.898, 8.442], [8.266, 3.227, 13.325], [5.598, 1.404, 5.762], [8.312, 9.051, 9.076], [6.651, 0.181, 6.027], [6.735, 7.722, 7.333], [9.37, 0.597, 7.778], [2.973, -0.215, 14.637], [8.494, 4.187, 7.472], [1.124, 5.967, 8.25], [9.398, 8.479, 6.826], [2.342, 7.92, 7.104], [1.857, 1.486, 6.737], [9.246, 3.269, 10.092], [4.381, 0.872, 10.11], [3.053, 7.353, 13.048], [7.17, 3.019, 12.142], [7.057, 4.287, 8.172], [4.997, 6.786, 11.368], [2.818, 5.676, 6.033], [5.484, 4.293, 8.517], [1.343, 2.968, 12.363], [4.62, 2.615, 6.26], [8.17, 0.663, 5.59], [8.886, 5.684, 7.056], [8.962, 6.188, 11.052], [3.799, 1.22, 16.699], [7.434, 6.334, 10.37], [1.88, 10.378, 6.505], [3.866, 9.147, 11.312], [10.32, 2.128, 10.411], [1.178, 6.302, 9.865], [4.791, 5.529, 7.723], [2.368, 3.969, 11.539], [10.211, 6.926, 10.262], [1.972, 9.331, 7.739], [1.638, 6.504, 6.784], [7.786, 2.746, 10.617], [3.121, 3.084, 10.406], [6.082, 5.641, 11.012], [9.27, 1.555, 6.455], [6.573, 7.714, 5.713], [2.455, 7.244, 10.328], [0.367, 1.914, 6.178], [4.869, 4.063, 5.528], [8.785, 6.628, 12.571], [4.868, 2.918, 7.861], [9.285, 6.987, 6.173], [3.149, 9.836, 8.731], [6.602, 4.642, 12.204], [9.59, 3.572, 8.5], [6.321, 9.27, 5.24], [4.294, 9.766, 9.86], [9.541, 9.507, 8.082], [1.947, 0.83, 10.904], [3.066, 2.214, 5.94], [1.429, 4.952, 10.676], [0.346, 6.641, 5.782], [5.227, 3.922, 19.34], [7.887, 2.088, 19.905], [10.123, 7.553, 19.652], [3.527, -0.254, 22.089], [7.158, -0.048, 20.009], [8.777, 8.837, 21.61], [5.182, 8.72, 19.431], [7.026, 6.432, 23.624], [10.359, 0.766, 17.135], [10.571, -0.488, 19.994], [5.151, 4.937, 17.737], [3.668, 5.746, 14.164], [10.527, 4.993, 22.1], [3.523, 3.619, 23.574], [8.78, 2.328, 23.197], [2.139, 4.924, 15.116], [5.278, 7.58, 23.194], [3.461, 7.715, 19.468], [1.778, 6.109, 21.808], [5.276, 0.864, 21.804], [5.277, 6.111, 21.806], [3.525, 8.869, 23.557], [0.339, 7.191, 15.236], [8.728, 9.169, 19.53], [1.736, -0.58, 17.845], [3.838, -0.26, 19.837], [9.148, 1.635, 18.681], [9.282, 6.276, 17.408], [10.525, 6.431, 23.623], [3.527, 4.992, 22.1], [1.436, 7.375, 17.622], [1.748, 3.741, 19.426], [3.579, 2.63, 19.354], [10.427, 4.788, 19.956], [7.026, 4.996, 22.097], [2.994, 0.981, 18.444], [10.531, 1.179, 23.617], [3.603, 7.192, 15.724], [8.777, 7.583, 23.195], [5.311, 8.546, 17.536], [8.782, 3.588, 21.617], [1.781, 0.863, 21.798], [1.772, 8.835, 21.61], [6.326, 2.326, 18.818], [7.029, 8.875, 23.566], [9.157, 1.664, 15.942], [5.282, 8.836, 21.611], [10.532, 3.621, 23.575], [1.459, 8.494, 19.321], [3.527, 1.176, 23.624], [7.398, 7.61, 19.457], [9.675, 4.552, 15.222], [5.272, 3.585, 21.618], [5.276, 2.328, 23.199], [5.658, 5.981, 14.468], [7.027, 3.622, 23.568], [0.594, 5.476, 16.213], [8.829, 6.026, 19.318], [9.346, 8.083, 16.256], [1.234, 1.977, 18.512], [8.776, 6.112, 21.806], [10.529, -0.256, 22.09], [7.027, 1.182, 23.62], [1.777, 7.579, 23.195], [7.027, -0.254, 22.092], [3.529, 6.429, 23.626], [10.526, 8.873, 23.565], [8.778, 0.863, 21.804], [3.439, 4.991, 19.968], [1.765, 4.751, 17.772], [1.78, 2.328, 23.196], [1.777, 3.584, 21.615], [6.56, 2.032, 15.994], [1.933, 8.71, 15.734], [7.209, 4.68, 19.945], [10.474, 9.694, 15.732], [7.864, 5.463, 14.119], [4.529, 0.532, 12.981], [10.2, 2.568, 14.336], [10.401, 0.902, 12.814], [8.94, 9.563, 17.627], [1.358, 1.66, 15.724], [7.825, 7.622, 15.166], [3.463, 6.257, 17.794], [6.096, 1.904, 12.449], [5.818, 9.717, 14.003], [3.705, 2.16, 14.215], [3.409, 4.708, 12.462], [8.175, 9.581, 12.92], [5.664, 8.102, 15.381]]}, "notes_on_the_results": {"known_limit": "Where our DFT code holds a lanthanide's 4f shell in the core, it uses pslibrary's PAW files with an added f projector. That projector was set by agreement with VASP, so a repeat in VASP isn't wholly independent. "}, "run_times": ["melt and quench of 2 cells with the learned potential PET-MAD, 64 runs (162 atoms): 2,609 to 7,715 s each on 4 vCPUs (AMD EPYC, Intel Xeon).", "r²SCAN relaxation in our DFT code, 124 runs (162 atoms): 99 to 851 s each on 16 vCPUs (AMD EPYC, Intel Xeon).", "HSE06 single point in our DFT code, 4 runs (162 atoms): 441 to 795 s each on 16 vCPUs (AMD EPYC, Intel Xeon)."]}